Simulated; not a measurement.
{"formula": "BiAuS2", "space_group": "Cm", "property": "Mössbauer parameters", "of": {"nucleus": "197Au"}, "method": {"name": "r²SCAN+rVV10", "program": "dft", "known_error": "Those of linear gold(I) were 11 to 38% too small, and those of square-planar gold(III) up to 1.9 mm/s off, most of all where the measured one is near zero."}, "notes": ["Spin–orbit coupling is left out, which can move the gradients at and beside Bi and Au. In our tests it moved some heavy elements' by next to nothing, and Bi's in Bi₂Se₃ by over half.", "The remaining notes are on the crystal's structure and ground state.", "Without spin–orbit coupling, the gap in r²SCAN+rVV10 of a compound of Pb, Bi or Po can be far wider than the real one, as it is in PbTe and Bi₂Te₃.", "With spin–orbit coupling a gap in r²SCAN+rVV10 is usually too narrow, so it needn't be nearer the real one than the gap without."], "caution": "The crystal's structure or ground state is in some doubt; see the notes after the results.", "structure": {"cell": {"a": 12.49, "b": 7.554, "c": 4.172, "beta": 98.77}, "sites": [["Bi", "2a", 0, 0, 0], ["Bi", "2a", 0.4176, 0, 0.0105], ["Au", "4b", 0.162, 0.2574, 0.3761], ["S", "2a", 0.1739, 0, 0.6976], ["S", "2a", 0.6329, 0, 0.0329], ["S", "4b", 0.3971, 0.2639, 0.596]], "relaxed_in": "r²SCAN+rVV10", "starting_structure": "a calculated one from the Alexandria database"}, "values": {"sites": {"Au": {"isomer_shift_mm_per_s": null, "quadrupole_splitting_mm_per_s": -4.87, "Vzz_1e21_V_per_m2": -45.0, "asymmetry": 0.37, "Vzz_axis": "towards a neighbouring S"}}}, "ground_state": {"method": "r²SCAN+rVV10", "program": "dft", "energy_above_hull_meV_per_atom": 69, "magnetic_order": "none"}, "notes_on_the_results": {"notes": ["The parameters are for atoms at rest. Velocities are for the γ ray of 77.3 keV. The splitting has the sign of eQVzz, for the ground level's tabulated quadrupole moment Q of +547 mb (Stone, IAEA, INDC(NDS)-0833, 2021).", "At Au the isomer shift comes out as +1.98 mm/s.", "By Löwdin's projections in the DFT code, Au's d orbitals hold 9.64 electrons, and dxy + dx²−y² − (dxz + dyz)/2 − dz² is +0.22, with z along the axis of Vzz. These counts move charge from anions to cations, so they compare only between sites with like neighbours, and to about 0.03 electron. A positive imbalance makes Vzz more positive, but uneven p orbitals, which aren't counted, often outweigh it.", "The isomer shift is against a source in Pt, from the density at the nucleus by a straight line that is fitted to the measured shifts of 12 sites. It misses those by nearly a fifth of their range, so the shift isn't given as a value.", "The remaining notes are on the crystal's structure and ground state.", "Another structure of this formula, one built by analogy with a form of AgBiS₂, in space group P3_221, lies 13 meV per atom below the crystal."]}, "run_times": {"this_property": ["r²SCAN+rVV10 single point with electric field gradients (8 atoms, 210 k-points): 18 s on 4 vCPUs (Intel Xeon).", "r²SCAN+rVV10 single point (8 atoms, 210 k-points): 36 s on 4 vCPUs (AMD EPYC).", "Together these used 3.6 vCPU-minutes."]}}